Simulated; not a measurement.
{"formula": "Cs3Ag2NiCl9", "space_group": "P-3m1", "property": "orbital make-up of the electronic states", "method": {"name": "r²SCAN+U+rVV10 (U = 2.4 eV on Ni), with Löwdin's projections of the states", "program": "our DFT code", "known_error": "In our tests on eleven compounds of Cr to Ni, VASP's U, which acts on other orbitals than our DFT code's, gave the d states 1 to 9 points more of the valence edge, in one made the lowest empty state another band's, and moved the d states' centre up by up to 0.4 eV and the anion's p down by up to 0.6 in the five where those were compared, while another choice of orbitals often changes a share by 10 to 60% of itself."}, "notes": ["Our DFT code projects the states on free atoms' orbitals, made orthogonal by Löwdin's method, and our own script averages over energy, so counts and shares are approximate.", "A shell's centre is the mean energy of the middle 80% of its filled states, over all its element's atoms, and its marks are the means around their 10% and 90% points. Its count includes its share of the bonds, so a formally empty shell has one too.", "Energies are from the Fermi level, and states are counted down to −12 eV, or −17 for Cs 5p and Cl 3p. A shell may have gaps between its marks, so its centre is a mean and needn't be a level. Weight in a distant band can pull a mark far out, and the centre too.", "The U lowers the filled states of the shell that it acts on and raises the empty ones, so these figures depend on its size.", "Densities of states are of both spins, and are converged to about 5%, except beside narrow peaks and in dips. Those at the Fermi level are averaged over about 0.1 eV, so beside a steep edge they take in its tail.", "The empty d shell of Cs isn't projected on, though those of Ca, Sr and Ba are. So the other atoms' figures take in part of that weight, and can read up to about a fifth higher than they would beside one of those three.", "The rest of the states lies in shells that aren't named, such as most elements' outer s, or in no orbital, as between the atoms. Most metals' empty p shells aren't projected on, so their neighbours' counts and shares take in part of that weight.", "These states are calculated without spin–orbit coupling, which would split Cs 5p.", "The remaining notes are on the crystal's structure and ground state.", "r²SCAN+U+rVV10 can choose the wrong magnetic order, or give one to a crystal that really has none."], "caution": "The crystal's structure or ground state is in some doubt; see the notes after the results.", "values": {"filled_shells": {"Cs 5p": {"electrons_per_atom": 6.0, "centre_eV": -6.42, "lower_mark_eV": -6.6, "upper_mark_eV": -5.7}, "Ag 4d": {"electrons_per_atom": 9.6, "centre_eV": -3.38, "lower_mark_eV": -4.8, "upper_mark_eV": -1.4}, "Ni 3d": {"electrons_per_atom": 8.3, "centre_eV": -3.76, "lower_mark_eV": -5.6, "upper_mark_eV": -1.7}, "Cl 3p": {"electrons_per_atom": 5.6, "centre_eV": -2.14, "lower_mark_eV": -4.6, "upper_mark_eV": -1.0}}, "states_at_the_fermi_level_per_eV_per_atom": 0.27, "mean_states_per_eV_per_atom_in_ranges_from_the_fermi_level": {"−1.5 to 0 eV": 0.86, "−0.3 to 0 eV": 0.19, "0 to 0.3 eV": 0.3, "0 to 1.5 eV": 0.089}, "shares_at_the_fermi_level_percent": {"Cl 3p": 62, "Ag 4d": 33, "Ni 3d": 3, "the rest": 3}, "states_at_the_fermi_level_per_eV_per_atom_of_its_element": {"Ag 4d": 0.65, "Ni 3d": 0.1, "Cl 3p": 0.27}}, "structure": {"cell": {"a": 7.127, "c": 8.743}, "sites": [["Cs", "1a", 0, 0, 0], ["Cs", "2d", "1/3", "2/3", 0.3358], ["Ag", "2d", "1/3", "2/3", 0.829], ["Ni", "1b", 0, 0, 0.5], ["Cl", "3e", 0.5, 0, 0], ["Cl", "6i", 0.1595, 0.8405, 0.6598]], "relaxed_in": "r²SCAN+U+rVV10 (U = 2.4 eV on Ni)", "starting_structure": "a calculated one from the Alexandria database"}, "ground_state": {"method": "r²SCAN+U+rVV10", "program": "our DFT code", "energy_above_hull_meV_per_atom": 40, "magnetic_order": "antiferromagnetic"}, "notes_on_the_results": {"notes": ["Within 1.5 eV of the Fermi level the density of states, per eV and atom and averaged over about 0.1 eV, is highest (3.06) at the lower end of that range. Within 1.5 eV of the Fermi level it is lowest (0.000) at +1.30 eV.", "The remaining notes are on the crystal's structure and ground state.", "The electrons with a U may settle in several states, and this is the lowest that a search found in this cell.", "The ground state's Fermi level lies about 0.4 eV below a gap of about 1.7 eV, with 4 holes between them for every 30 atoms.", "The crystal comes out as a metal with its U, which suits insulators: a U favours moments, and an order of charges or orbitals that would open a gap can be missed."]}, "run_times": {"this_property": ["Our DFT code, r²SCAN+U+rVV10 single point with density of states (30 atoms, 108 k-points, 484-point k-mesh for the density of states, spin-polarised): 3.2 min on 16 vCPUs (Intel Xeon)."]}}